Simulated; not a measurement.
{"formula": "MgPt5Au2", "space_group": "I4/mmm", "property": "Bader charges", "method": {"name": "r²SCAN, with Bader's analysis of the density", "program": "our DFT code", "known_error": "In our tests on over 100 crystals, our DFT code's and VASP's mean charges of an element differed by 0.01 e in the median, and by about 0.3 e at most, in perchlorates, where our DFT code's match a calculation with all the electrons."}, "notes": ["Sites are numbered by element in the order of the structure's list, and are given only where an element's atoms differ by 0.05 e or more.", "A Bader charge is not an oxidation state: in a salt it's usually smaller, and in an alloy it also counts how the atoms share the space.", "Our own script averages the atoms' charges, and gives any maximum of the density on a bond between two like atoms of a non-metal or metalloid to those atoms.", "Electrons between the atoms, as in an electride, count as an atom's unless the density has a maximum there.", "The values leave out spin–orbit coupling."], "values": {"mean_charges_e": {"Mg": 1.66, "Pt": -0.34, "Au": 0.02}, "charges_of_unlike_sites_e": {"Pt1": -0.4, "Pt2": -0.33}, "mean_basin_volumes_Å3": {"Mg": 4.9, "Pt": 17.7, "Au": 16.4}}, "structure": {"cell": {"a": 3.977, "c": 15.951}, "sites": [["Mg", "2a", 0, 0, 0], ["Pt", "2b", 0, 0, 0.5], ["Pt", "8g", 0, 0.5, 0.1189], ["Au", "4e", 0, 0, 0.2528]], "relaxed_in": "r²SCAN", "starting_structure": "a calculated one from the Alexandria database"}, "ground_state": {"method": "r²SCAN", "program": "our DFT code", "energy_above_hull_meV_per_atom": 43, "magnetic_order": "none"}, "run_times": {"this_property": ["Our DFT code, r²SCAN single point with Bader charges (8 atoms, 800 k-points): 27 s on 4 vCPUs (AMD EPYC)."]}}